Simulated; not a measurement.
{"formula": "Ag2SnTe2S", "space_group": "Cmc2_1", "property": "Seebeck coefficient against doping and temperature", "of": {"carriers": "electrons"}, "method": {"name": "Boltzmann equation at a constant relaxation time, on r²SCAN's bands with spin–orbit coupling and without rVV10", "program": "The DFT code and BoltzTraP2 26.3.1", "known_error": "In our tests on six undoped semimetals at 300 K, it had the wrong sign in four, and missed the measured coefficients by 9 to 177 μV/K. In later tests with the DFT code on ScAs and WSi₂, whose bands overlap by over 1 eV, it had the right signs, and missed their small coefficients by up to 7 μV/K. In our tests on 18 doped crystals with gaps under 1 eV in r²SCAN, it missed 76 measured coefficients by 24 μV/K in the median, and nine in ten by under 100."}, "notes": ["BoltzTraP2 interpolated the bands from 186 k-points that symmetry leaves distinct, and misses further points near the edges by about 2 meV.", "The undoped values hang on the gap, and the coefficient above all on the assumption that electrons and holes have the same relaxation time.", "Each mass is that of one parabolic band with as many electrons and the same conductivity or Seebeck coefficient. Those are of the electrons alone, and count the undoped crystal's own among them.", "The values without an axis are for grains of all orientations side by side.", "While one sign of carrier conducts, the coefficient depends on how the relaxation time changes with energy, and not on its length. The second set of values has scattering in proportion to the density of states, which in doped crystals missed measurements by more, nearly always falling short, and sometimes had the wrong sign.", "Doping only moves the Fermi level in the static crystal's bands, which is crude at 10²¹ per cm³. Phonon drag and polarons are left out, and whether the crystal can be so doped or so heated isn't calculated.", "The remaining notes are on the crystal's structure and ground state.", "r²SCAN+rVV10 puts Cu's and Ag's filled d levels too high, so such a compound's gap is typically 0.6 to 1.1 eV too narrow, and can close."], "caution": "Some of these results are doubtful; see the notes after them.", "structure": {"cell": {"a": 13.343, "b": 7.507, "c": 7.085}, "sites": [["Ag", "8b", 0.1448, 0.1743, 0], ["Sn", "4a", 0, 0.3425, 0.4975], ["Te", "8b", 0.1694, 0.1762, 0.6142], ["S", "4a", 0, 0.3503, 0.1368]], "relaxed_in": "r²SCAN+rVV10", "starting_structure": "a calculated one from the Alexandria database"}, "values": {"net_doping_per_cm3": [1e+18, 1e+19, 1e+20, 1e+21], "seebeck_coefficient_microvolt_per_K": {"300 K": [-176, -66, -59, null], "600 K": [-120, -128, -106, -62], "900 K": [-90, -114, -145, -78]}, "seebeck_coefficient_with_scattering_by_density_of_states_microvolt_per_K": {"300 K": [-132, -15, 73, null], "600 K": [-100, -50, 43, 102], "900 K": [-80, -67, 7, 113]}, "seebeck_coefficient_by_axis_microvolt_per_K": {"a": {"300 K": [-181, -71, -66, null], "600 K": [-120, -134, -110, -48], "900 K": [-96, -119, -146, -67]}, "b": {"300 K": [-181, -65, -67, null], "600 K": [-116, -128, -117, -67], "900 K": [-86, -113, -155, -80]}, "c": {"300 K": [-171, -65, -51, null], "600 K": [-123, -125, -97, -64], "900 K": [-91, -112, -138, -81]}}, "conductivity_over_relaxation_time_1e18_per_ohm_m_s": {"300 K": [0.3, 2.0, 8.1, null], "600 K": [0.97, 1.8, 6.8, 24], "900 K": [2.0, 2.3, 5.3, 20]}, "conductivity_over_relaxation_time_by_axis_1e18_per_ohm_m_s": {"a": {"300 K": [0.15, 1.1, 5.1, null], "600 K": [0.55, 1.0, 4.2, 15], "900 K": [1.2, 1.3, 3.2, 12]}, "b": {"300 K": [0.26, 1.8, 7.3, null], "600 K": [0.89, 1.6, 6.3, 26], "900 K": [1.9, 2.1, 5.0, 21]}, "c": {"300 K": [0.48, 3.0, 12, null], "600 K": [1.5, 2.7, 9.8, 32], "900 K": [3.0, 3.3, 7.6, 28]}}, "undoped_seebeck_coefficient_microvolt_per_K": {"300 K": -196, "600 K": -113, "900 K": -87}, "undoped_seebeck_coefficient_with_scattering_by_density_of_states_microvolt_per_K": {"300 K": -214, "600 K": -106, "900 K": -81}, "undoped_seebeck_coefficient_by_axis_microvolt_per_K": {"a": {"300 K": -170, "600 K": -111, "900 K": -92}, "b": {"300 K": -202, "600 K": -108, "900 K": -83}, "c": {"300 K": -201, "600 K": -117, "900 K": -87}}, "undoped_conductivity_over_relaxation_time_1e18_per_ohm_m_s": {"300 K": 0.12, "600 K": 0.91, "900 K": 2.0}, "undoped_conductivity_over_relaxation_time_by_axis_1e18_per_ohm_m_s": {"a": {"300 K": 0.06, "600 K": 0.52, "900 K": 1.2}, "b": {"300 K": 0.1, "600 K": 0.83, "900 K": 1.9}, "c": {"300 K": 0.19, "600 K": 1.4, "900 K": 3.0}}, "undoped_carriers_of_each_sign_per_cm3": {"300 K": 3.9e+17, "600 K": 4.4e+18, "900 K": 1.9e+19}, "fermi_level_above_the_conduction_band_bottom_eV": {"300 K": [0.02, 0.15, 0.37, null], "600 K": [0.06, 0.12, 0.31, 0.5], "900 K": [0.08, 0.1, 0.24, 0.47]}, "conductivity_mass_in_electron_masses": {"300 K": [0.1, 0.14, 0.35, null], "600 K": [0.15, 0.18, 0.42, 1.2], "900 K": [0.33, 0.34, 0.55, 1.4]}, "seebeck_mass_in_electron_masses": {"300 K": [0.088, 0.1, 0.43, null], "600 K": [0.12, 0.13, 0.42, 1.1], "900 K": [0.25, 0.26, 0.46, 0.9]}, "highest_power_factor_over_relaxation_time_1e10_W_per_m_K2_s": {"300 K": 6.8, "600 K": 13, "900 K": 17}, "doping_at_that_power_factor_per_cm3": {"300 K": 4e+20, "600 K": 4e+20, "900 K": 4e+20}, "seebeck_coefficient_at_that_power_factor_microvolt_per_K": {"300 K": -63, "600 K": -94, "900 K": -114}, "with_a_coefficient_of_at_least_100_microvolt_per_K": {"highest_power_factor_over_relaxation_time_1e10_W_per_m_K2_s": {"300 K": 1.0, "600 K": 13}, "doping_at_that_power_factor_per_cm3": {"300 K": 2e+18, "600 K": 3e+20}, "seebeck_coefficient_at_that_power_factor_microvolt_per_K": {"300 K": -128, "600 K": -100}}, "gap_of_these_bands_eV": 0.15}, "ground_state": {"method": "r²SCAN+rVV10", "program": "dft", "energy_above_hull_meV_per_atom": 72, "magnetic_order": "none"}, "notes_on_the_results": {"notes": ["The undoped crystal's own electrons and holes change the coefficient by 10 μV/K or more up to 10¹⁸ per cm³ at 300 K, up to 10¹⁹ at 600 K and up to 10¹⁹ at 900 K, and the second set's often at heavier doping and lower temperature too. Those values hang on the gap, and on giving electrons and holes the same relaxation time. r²SCAN usually makes a gap too narrow. HSE06 gives these bands a gap of 0.52 eV.", "The bands have a gap of 0.15 eV, against a gap of 0.19 eV without spin–orbit coupling. A narrow gap or an overlap can change much with the method, and these results with it.", "Within 0.3 eV of their bottom, the conduction bands have minima at a point near k = (0, 0.03, 0) (one valley, in one spin–orbit branch). Here k is in the reciprocal axes of the conventional cell. Valleys with a barrier of under 15 meV between them count as one. Where the coupling parts the spins, a valley that is named for a point may lie beside it.", "A null Seebeck coefficient at one doping is where the Fermi level would lie over 0.5 eV beyond the gap, which wasn't calculated.", "The highest power factor is sought among the dopings of 10¹⁷ to 10²¹ per cm³ that give the coefficient the carriers' own sign, and leave the Fermi level within 0.5 eV of the gap. At 300 and 600 K its coefficient is under 100 μV/K in size, so the carriers' own conduction of heat would leave a poor thermoelectric."]}, "run_times": {"this_property": ["r²SCAN single point, 2 runs (12 atoms): 15 s (36 k-points) and 29 s (120 k-points) on 4 vCPUs (AMD EPYC).", "r²SCAN single point with band energies (12 atoms, 72 k-points, bands at 85 k-points): 23 s on 16 vCPUs (AMD EPYC).", "r²SCAN single point with band energies, 2 runs (12 atoms, 72 k-points): 23 s (bands at 4 k-points) and 27 s (bands at 12 k-points) on 4 vCPUs (AMD EPYC).", "r²SCAN+SOC single point with band energies, 4 runs (12 atoms, 72 k-points): from 32 s (bands at 24 k-points) to 1.7 min (bands at 115 k-points) on 16 vCPUs (AMD EPYC), summing to 3.5 min.", "BoltzTraP2, band interpolation and Boltzmann transport (12 atoms, 14 bands, 186 irreducible k-points): 10 s on 4 vCPUs (AMD EPYC).", "BoltzTraP2, band interpolation and search for valleys (12 atoms, 14 bands, 186 irreducible k-points): 6 s on 4 vCPUs (AMD EPYC).", "Together these used 70 vCPU-minutes."]}}